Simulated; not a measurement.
{"formula": "TaCo3Ga2", "space_group": "P4/mmm", "property": "magnetic ordering temperature, exchange couplings and magnons", "method": {"name": "r²SCAN linear response, with a classical Monte Carlo", "program": "The DFT code and UppASD 6.0.2"}, "notes": ["The spins are turned slightly, with all the electrons free to relax, and the energy is mapped on E = −Σ J e·e over pairs of unit vectors, so a positive J favours parallel spins.", "The model leaves out anisotropy, which can hold a collinear order against a small gain.", "The Curie–Weiss temperature is much rougher than an ordering temperature, and can have the wrong sign where couplings compete.", "A coupling's neighbours are the number of such pairs that an atom of its first site has, on average.", "An element's sites are numbered as they come in the structure.", "The values leave out spin–orbit coupling.", "The remaining notes are on the crystal's structure and ground state.", "r²SCAN puts the magnetic metals Cr, Fe and Co too low in energy beside many of their compounds, so one that has been made can seem unstable, most of all where that element is among its competing phases.", "r²SCAN can give a metal moments that are too large, or that the real one lacks, and can choose the wrong order."], "caution": "Some of these results are doubtful; see the notes after them.", "structure": {"cell": {"a": 2.897, "c": 9.063}, "sites": [["Ta", "1a", 0, 0, 0], ["Co", "1d", 0.5, 0.5, 0.5], ["Co", "2h", 0.5, 0.5, 0.1833], ["Ga", "2g", 0, 0, 0.3425]], "relaxed_in": "r²SCAN", "starting_structure": "a calculated one from the Alexandria database"}, "values": {"neel_temperature_K": null, "mean_field_temperature_K": null, "curie_weiss_temperature_K": 31, "model_keeps_the_order": false, "magnon_bandwidth_meV": null, "mean_spins_with_what_they_induce_μB": {"Co1": 0.68, "Co2": 1.29}, "chief_couplings": [{"pair": "Co1–Co2", "distance_Å": 2.87, "neighbours": 2, "spins": "parallel", "J_meV": 14.4}, {"pair": "Co1–Co2", "distance_Å": 4.08, "neighbours": 8, "spins": "half opposed", "J_meV": -8.5}, {"pair": "Co1–Co1", "distance_Å": 2.9, "neighbours": 2, "spins": "opposed", "J_meV": 12.7}, {"pair": "Co1–Co1", "distance_Å": 2.9, "neighbours": 2, "spins": "parallel", "J_meV": 3.4}, {"pair": "Co1–Co1", "distance_Å": 4.1, "neighbours": 4, "spins": "opposed", "J_meV": -8.2}, {"pair": "Co2–Co2", "distance_Å": 2.9, "neighbours": 2, "spins": "opposed", "J_meV": -11.8}, {"pair": "Co2–Co2", "distance_Å": 2.9, "neighbours": 2, "spins": "parallel", "J_meV": -7.0}, {"pair": "Co2–Co2", "distance_Å": 3.32, "neighbours": 1, "spins": "opposed", "J_meV": -8.8}, {"pair": "Co2–Co2", "distance_Å": 4.1, "neighbours": 4, "spins": "opposed", "J_meV": -5.3}, {"pair": "Co2–Co2", "distance_Å": 4.41, "neighbours": 4, "spins": "half opposed", "J_meV": 8.4}, {"pair": "Co2–Co2", "distance_Å": 5.74, "neighbours": 1, "spins": "parallel", "J_meV": 12.5}, {"pair": "Co2–Co2", "distance_Å": 5.79, "neighbours": 2, "spins": "parallel", "J_meV": 14.6}, {"pair": "Co2–Co2", "distance_Å": 5.79, "neighbours": 2, "spins": "parallel", "J_meV": 7.4}]}, "ground_state": {"method": "r²SCAN", "program": "dft", "energy_above_hull_meV_per_atom": 108, "magnetic_order": "antiferromagnetic"}, "notes_on_the_results": {"notes": ["In this calculation it is a metal.", "All of one atom's couplings add up to: Co1 +54.5, Co2 +119 meV. In such a sum each counts as positive where it favours this order. The model fades them out between 12 and 24 Å, and each sum is of the faded ones, though the chief couplings are given whole. Pairs that the crystal's symmetry relates have different couplings in this order, which no Heisenberg model on a rigid lattice would give. One cause may be that the order strains the cell, so that the pairs' lengths differ from those listed by up to 0.13 Å. The couplings are therefore averaged, and then add up to: Co1 +83.7, Co2 +138 meV. In the model, parallel spins lie 64 meV per spin above this order, with the structure held.", "In the model this order is stable against every small turn, so no spiral, canting or other order lies lower. That is for the averaged couplings. With those that were calculated, a small turn lowers this order's energy markedly, so a canted state or another order may lie lower.", "In a classical Monte Carlo (UppASD) it orders at 366 K, against 499 K in mean field. Pairs with the small moments of Co1 carry 45% of the couplings. Such moments change their size as they turn, which the model leaves out, so the temperatures are rough. Couplings that oppose this order cancel 43% of those that favour it. The Monte Carlo's figure is sensitive to errors in that share.", "Magnons, by UppASD's linear spin-wave theory without anisotropy: their band is 362 meV wide, and long waves travel at 70 km/s in the fastest direction. The long waves' speed in the slowest direction couldn't be settled. The higher magnons would be broadened by the electrons' spin flips.", "Since the couplings that were calculated leave this order far from stable, neither its ordering temperatures nor its magnons count as values.", "The response is on a k-mesh of 576 points, with a smearing of 0.1 eV.", "A metal's distant couplings converge slowly. In our test on 142 metals of up to 16 atoms, by the force theorem, a k-mesh 1.5 times as fine, with the couplings faded out by 36 Å, changed the mean-field temperature by a median 1%. It changed those stiffnesses and magnon speeds that we would give as values by a median 3%, and one in ten by over 14%, and it reversed the order's stability against small turns in 9 of the metals.", "The remaining notes are on the crystal's structure and ground state.", "Another structure of this formula, one from Alexandria in space group P-3m1, lies 74 meV per atom below the crystal.", "In its magnetic order, a distortion strains the crystal by up to 2.2%, which is averaged out in the structure that is given."]}, "run_times": {"this_property": ["r²SCAN single point (12 atoms, 112 k-points, spin-polarised, light settings): 14 s on 4 vCPUs (Intel Xeon).", "r²SCAN single point with exchange couplings (12 atoms, 576 k-points, spin-polarised): 26 min on 16 vCPUs (Intel Xeon).", "UppASD, classical Heisenberg Monte Carlo temperature scan with the model's ground state and spin waves (6 spins and 6,828 couplings per cell, supercells of some thousands of spins): 13 min on 4 vCPUs (AMD EPYC).", "Together these used 7.8 vCPU-hours."]}}